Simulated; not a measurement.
{"formula": "LuAu3Al7", "space_group": "R-3c", "property": "core-level binding energy in X-ray photoemission", "of": {"line": "Au 4f7/2"}, "method": {"name": "HSE06 without the valence electrons' spin–orbit coupling, with a core electron lifted to the Fermi level on one atom in a supercell of 88 atoms, and the valence electrons relaxed (ΔSCF)", "program": "dft", "known_error": "In our tests without moments, this calculation in HSE06 put 15 measured lines of elements past Ti too low by 0.4 to 2.8 eV, so only differences between one element's crystals should be set against measurements."}, "notes": ["The energies are the calculation's own, with no measured line to set their scale. In the supercell, the DFT code's search for a lower state of the electrons was off. Satellites, vibrations and surfaces are left out."], "values": {"binding_energy_from_the_fermi_level_eV": 84.72, "counted_from": "the Fermi level"}, "structure": {"cell": {"a": 8.016, "c": 20.891}, "sites": [["Lu", "6b", 0, 0, 0], ["Au", "18e", 0.3263, 0, 0.25], ["Al", "6a", 0, 0, 0.25], ["Al", "36f", 0.01, 0.2054, 0.1372]], "relaxed_in": "r²SCAN", "starting_structure": "a measured one from the Crystallography Open Database"}, "ground_state": {"method": "r²SCAN", "program": "dft", "energy_above_hull_meV_per_atom": 6, "magnetic_order": "none"}, "notes_on_the_results": {"notes": ["The same calculation in plain r²SCAN gives 85.88 eV. Part of that difference is the core's own, and alike in all of the element's crystals."]}, "run_times": {"this_property": ["HSE06 single point (22 atoms, 108 k-points): 63 s on 16 vCPUs (AMD EPYC).", "HSE06 ΔSCF core-level binding energy from a ground state and a spin-polarised core-hole run (88 atoms, 3×3×3 k-mesh): 4.8 h on 32 vCPUs (Intel Xeon).", "r²SCAN single point (22 atoms, 108 k-points): 17 s on 4 vCPUs (AMD EPYC).", "r²SCAN ΔSCF core-level binding energy from a ground state and a spin-polarised core-hole run (88 atoms, 3×3×3 k-mesh): 15 min on 16 vCPUs (AMD EPYC).", "Together these used 158 vCPU-hours."]}}